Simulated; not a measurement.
{"material": "amorphous Si₁₈Ga₉Ge₆Se₆₇", "family": "infrared chalcogenide glasses", "design": {"base": "Se", "second": "Ge", "second_percent": 6, "third": "Si", "third_percent": 18, "fourth": "Ga", "fourth_percent": 9}, "nominal_atomic_percent": {"Ga": 9.0, "Ge": 6.0, "Se": 67.0, "Si": 18.0}, "method": "One cell of this glass, which learned potentials quenched from the melt and DFT then relaxed. One cell's values scatter about the glass's. The melts were cooled under a load, which was chosen to bring six trial glasses near their measured densities. So fast a quench leaves more disorder than a real glass has, and the composition may really crystallise or unmix. VASP then calculated the cells in r²SCAN+rVV10 at one k-point, without spin. A cell counts as relaxed if no force is over 0.15 eV/Å. A learned potential proposes how the ions follow a strain or a field, and directions in which it slides are pinned. That can leave one cell's modulus a fifth too high. The moduli are Voigt's averages, an upper bound. Neighbours are counted within 0.4 Å of the sum of their covalent radii but not across four-membered rings, and their means are over the atoms. The mean bond length averages each kind of bond's median. The formation energy is from the elements' crystals and molecules, whose runs had their own cutoff and k-meshes, with no correction. The electrons' responses are plain r²SCAN's. The spectrum is of independent electrons on a finer mesh, with the empty bands raised by HSE06's shift. Tauc's line is fitted where α is 100,000 to 400,000 per cm. The index is at 1550 nm, from that spectrum alone. The index leaves out the defects' absorption, below the Tauc gap or under 0.25 eV in r²SCAN. A nearly gapless cell's index can be a fifth from the others'.", "check_against_measurements": {"summary": "Against measurements on chalcogenide films and glasses, this method's mean error, and its root-mean-square error in a change, were: density 3% low and 4% (32 cases, and 1 with no value); Young's modulus 14% low and 20% (32 cases); index 7% high and 11% (18 cases); dielectric constant κ 4% high and 24% (8 cases, and 2 with no value); Tauc gap 22% low and 29% (27 cases). Over amorphous materials of all sorts, they were 1% high and 2% for 50 bond lengths, and 1% high and 13% for 53 coordination numbers. Between like materials the Tauc gap did no better than predicting no change. There were too few cases to judge dielectric constant κ. No formation energy or thermal conductivity was compared.", "properties": {"density": {"bar": "met", "least_change_taken_as_resolved": "10%"}, "Young's modulus": {"bar": "missed, with an error in a change of 20%, against a bar of 13% and 44% for predicting no change", "least_change_taken_as_resolved": "22%"}, "refractive index": {"bar": "missed, with an error in a change of 11%, against a bar of 3.5% and 22% for predicting no change", "least_change_taken_as_resolved": "13%"}, "mean bond length": {"bar": "missed, with an error in a change of 2.7% among films, against a bar of 2% and 22% for predicting no change", "least_change_taken_as_resolved": "4%"}, "mean coordination number": {"bar": "missed, with an error in a change of 13% (15% among films), against a bar of 10% and 69% for predicting no change", "least_change_taken_as_resolved": "17%"}}, "failed": {"Tauc gap, between like materials": "an error in a change of 29%, against a bar of 9% and 24% for predicting no change"}}, "atoms_in_the_cell": {"Ga": 8, "Ge": 6, "Se": 66, "Si": 18}, "density_g_per_cm3": 3.711, "youngs_modulus_gpa": 18.517, "mean_coordination": 2.755, "mean_bond_length_angstrom": 2.343, "formation_energy_ev_per_atom": -0.378, "bulk_modulus_gpa": 12.29, "shear_modulus_gpa": 7.413, "failures": [], "structure_from_the_learned_potential": {"cubic_cell_side_angstrom": 14.324, "positions_angstrom": {"Ga": [[10.85, 8.523, 1.297], [0.002, 9.857, 1.275], [0.799, 10.616, 4.166], [3.088, 4.441, 6.677], [3.562, 10.877, 1.615], [5.454, 7.082, 9.291], [8.852, 10.754, 4.376], [1.721, 7.515, 1.825]], "Ge": [[2.194, 1.013, 6.503], [0.202, 2.437, 4.496], [8.461, 7.947, 3.044], [12.934, 4.126, 10.76], [10.724, 6.705, 10.061], [9.937, 3.709, 8.768]], "Se": [[5.543, 4.74, 9.991], [11.928, 3.545, 1.898], [6.564, 7.964, 11.215], [2.624, 2.76, 4.888], [8.591, 8.294, 0.689], [14.19, 1.144, 6.5], [3.986, 0.186, 0.262], [3.713, 10.897, 13.588], [2.331, 5.244, 1.636], [0.217, 0.888, 2.692], [0.014, 8.441, 3.348], [6.953, 10.224, 10.667], [6.022, 5.763, 3.679], [10.699, 3.418, 11.026], [5.388, 3.834, 6.761], [9.369, 2.004, 4.317], [3.856, 8.578, 2.513], [2.399, 10.038, 5.983], [8.318, 2.15, 8.068], [5.068, 12.069, 3.007], [14.031, 2.144, 9.993], [3.362, 8.21, 8.831], [2.907, 2.692, 11.703], [6.535, 1.076, 2.791], [12.068, 10.601, 0.753], [3.249, 6.549, 5.586], [6.593, 7.426, 7.15], [14.103, 8.881, 8.181], [10.565, 8.943, 3.739], [13.914, 1.666, 13.463], [10.208, 6.93, 12.395], [11.01, 0.28, 11.409], [3.173, 1.282, 8.624], [11.409, 14.267, 0.823], [1.745, 4.836, 8.598], [12.312, 11.955, 9.173], [1.389, 12.357, 8.479], [1.3, 11.77, 2.129], [6.924, 9.357, 4.059], [8.554, 13.009, 9.479], [12.254, 6.636, 1.212], [2.897, 6.367, 12.286], [13.859, 12.483, 12.673], [10.944, 14.063, 6.761], [13.423, 11.582, 5.508], [12.805, 5.907, 9.188], [10.496, 3.64, 14.205], [4.72, 13.215, 11.054], [6.987, 12.783, 14.196], [9.246, 12.725, 3.089], [5.304, 4.306, 13.795], [1.115, 8.514, 14.074], [9.295, 10.74, 6.715], [7.179, 13.808, 6.148], [13.33, 9.095, 11.631], [13.673, 5.16, 12.757], [3.308, 13.572, 5.387], [5.066, 7.734, 0.657], [5.153, 11.545, 7.933], [3.175, 9.628, 10.697], [10.152, 11.087, 12.215], [11.459, 3.437, 6.974], [8.371, 5.687, 3.739], [8.924, 5.81, 8.823], [13.405, 4.342, 4.182], [10.446, 8.862, 9.133]], "Si": [[4.872, 11.083, 10.198], [12.945, 1.602, 1.226], [11.589, 5.568, 13.626], [5.443, 5.946, 5.893], [5.704, 13.686, 1.546], [4.219, 4.587, 11.781], [8.128, 0.075, 4.13], [3.786, 5.896, 0.025], [9.957, 1.789, 6.505], [4.871, 12.815, 13.314], [12.485, 14.26, 13.142], [12.341, 10.794, 12.769], [0.437, 10.768, 7.121], [9.041, 12.894, 7.201], [1.868, 2.861, 9.672], [3.133, 12.037, 7.054], [10.55, 12.57, 10.523], [12.473, 9.717, 9.584]]}}, "structure_relaxed_by_dft": {"cubic_cell_side_angstrom": 14.428, "positions_angstrom": {"Ga": [[10.962, 8.653, 1.414], [0.035, 9.961, 1.235], [0.843, 10.728, 4.147], [2.996, 4.516, 6.734], [3.67, 10.917, 1.58], [5.522, 6.992, 9.314], [9.012, 10.872, 4.473], [1.772, 7.627, 1.748]], "Ge": [[2.09, 1.065, 6.603], [14.333, 2.119, 4.614], [8.63, 8.074, 3.262], [12.936, 4.228, 11.019], [10.771, 6.86, 10.347], [10.024, 3.719, 8.894]], "Se": [[5.379, 4.645, 9.969], [12.178, 3.497, 1.884], [6.772, 8.005, 11.107], [2.275, 2.833, 4.927], [8.675, 8.42, 0.901], [14.183, 0.907, 6.648], [4.208, 0.128, 0.155], [3.744, 10.911, 13.648], [2.341, 5.334, 1.548], [14.345, 0.552, 2.841], [0.082, 8.542, 3.321], [7.121, 10.234, 10.435], [6.353, 5.618, 3.739], [10.626, 3.703, 11.508], [5.186, 3.582, 6.681], [9.444, 2.033, 4.321], [3.914, 8.622, 2.514], [2.417, 10.174, 5.995], [8.356, 2.286, 8.028], [5.096, 12.156, 3.023], [13.96, 2.267, 10.118], [3.601, 8.292, 8.7], [2.655, 2.905, 11.81], [6.712, 0.988, 2.699], [12.179, 10.686, 0.705], [3.493, 6.604, 5.682], [6.931, 6.933, 7.27], [14.149, 8.979, 8.197], [10.772, 9.085, 3.859], [14.023, 1.627, 13.662], [10.41, 7.233, 12.676], [11.168, 0.412, 11.314], [2.982, 1.379, 8.759], [11.301, 14.376, 0.628], [1.569, 4.928, 8.578], [12.35, 12.06, 9.176], [1.373, 12.442, 8.502], [1.388, 11.838, 2.097], [7.058, 9.447, 4.28], [8.611, 13.185, 9.504], [12.331, 6.706, 1.371], [3.041, 6.573, 12.335], [13.903, 12.636, 12.714], [11.027, 14.275, 6.833], [13.529, 11.647, 5.484], [12.749, 5.96, 9.39], [10.768, 3.738, 14.062], [4.894, 13.215, 11.122], [7.103, 12.643, 14.315], [9.404, 12.795, 3.118], [5.276, 4.321, 13.825], [1.12, 8.616, 14.115], [9.514, 10.911, 6.798], [7.286, 13.908, 6.119], [13.41, 9.267, 11.645], [13.865, 5.339, 12.889], [3.283, 13.794, 5.445], [5.212, 7.691, 0.767], [5.179, 11.785, 7.902], [3.336, 9.673, 10.604], [10.218, 11.344, 12.279], [11.534, 3.565, 7.032], [8.673, 5.817, 3.99], [8.846, 5.698, 9.492], [12.747, 3.783, 4.327], [10.481, 8.901, 9.194]], "Si": [[5.007, 11.131, 10.134], [12.947, 1.423, 1.253], [11.811, 5.791, 13.789], [5.582, 5.694, 5.905], [5.841, 13.671, 1.51], [4.154, 4.658, 11.83], [8.262, 0.054, 4.115], [3.852, 5.987, 14.41], [10.036, 1.88, 6.512], [5.006, 12.766, 13.371], [12.53, 14.419, 13.134], [12.398, 10.943, 12.814], [0.43, 10.849, 7.125], [9.135, 13.059, 7.232], [1.683, 3.002, 9.743], [3.124, 12.197, 7.068], [10.627, 12.77, 10.528], [12.514, 9.823, 9.602]]}}, "run_times": ["melt and quench on a learned NEP in LAMMPS, and an anneal on PET-MAD-S 1.6, 6 runs (98 to 102 atoms): 1,356 to 1,491 s each on 4 vCPUs (AMD EPYC).", "r²SCAN+rVV10 relaxation in VASP, 6 runs (98 to 102 atoms): 573 to 1,755 s each on 16 vCPUs (AMD EPYC, Intel Xeon).", "r²SCAN response to a field in VASP, with no result, 2 runs: 129 to 180 s each on 16 vCPUs (AMD EPYC).", "r²SCAN+rVV10 elastic constants in VASP, 6 runs (98 to 102 atoms): 946 to 1,658 s each on 16 vCPUs (AMD EPYC, Intel Xeon).", "HSE06 levels in VASP, 4 runs (98 to 102 atoms): 242 to 1,492 s each on 16 vCPUs (AMD EPYC).", "r²SCAN optical spectrum in VASP, 4 runs (98 to 102 atoms): 510 to 1,051 s each on 16 vCPUs (AMD EPYC).", "r²SCAN response to a field in VASP, 2 runs (98 to 102 atoms): 910 to 1,971 s each on 16 vCPUs (AMD EPYC, Intel Xeon).", "r²SCAN+rVV10 force constants in VASP, 2 runs (98 to 102 atoms): 670 to 1,637 s each on 16 vCPUs (AMD EPYC)."]}